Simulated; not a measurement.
{"formula": "Ir8In", "space_group": "I4/mmm", "property": "optical response and colour of a metal", "method": {"name": "r²SCAN", "program": "dft", "known_error": "In our tests on 21 metals, its reflectance near 633 nm missed the measured one by 4 percentage points in the median, but by 19 to 28 in copper, TiN and AuAl₂, and in an earlier test by 38 in VN."}, "notes": ["The spectrum is that of independent particles, without local fields or spin–orbit coupling. The free electrons' damping isn't calculated, but taken as 0.1 eV. The transitions between bands are smeared by 0.1 eV, and their lifetimes, which would smooth peaks and dips, are left out.", "A reflectance is a flat surface's at normal incidence, and the colour is that of its mirror reflection in daylight. They and ε are means over polarisations. The film is free-standing and has that mean ε, and the sunlight is AM1.5G. The sphere is far smaller than the wavelength, and a value for a range is a mean over photon energy.", "The lowest plasmon is taken as the first energy at which ε₁ rises through zero with an ε₂ under 2, or under 5 if that zero is sharp."], "structure": {"cell": {"a": 8.27, "c": 3.898}, "sites": [["Ir", "8h", 0.3253, 0.3253, 0], ["Ir", "8i", 0.3355, 0, 0], ["In", "2a", 0, 0, 0]], "relaxed_in": "r²SCAN", "starting_structure": "a calculated one from the Alexandria database"}, "values": {"unscreened_plasma_energy_of_free_electrons_eV": 4.26, "least_unscreened_plasma_energy_over_polarisations_eV": 3.85, "polarisation_of_plasmon_and_onset": "along c", "lowest_plasmon_eV": null, "interband_onset_eV": null, "reflectance_percent": {"450 nm": 64, "550 nm": 69, "633 nm": 70, "650 nm": 70}, "permittivity_at_633_nm": {"ε1": -15, "ε2": 36}, "interband_ε2": {"0.5 eV": 185, "0.75 eV": 147, "1 eV": 73, "1.25 eV": 49, "1.5 eV": 44, "2 eV": 35, "3 eV": 21, "5 eV": 7.1}, "plasmonic_quality_−ε1/ε2_at_633_nm": 0.42, "colour_CIELAB": {"L*": 86, "a*": 0, "b*": 4, "C*": 4}, "sunlight_absorbed_by_an_opaque_piece_percent": 27, "daylight_through_a_10_nm_film_percent": 13, "width_of_hyperbolic_range_eV": 0.0, "absorption_of_a_small_sphere_in_water_um2_per_um3": {"400 to 700 nm": 9.5, "700 to 1350 nm": 2.5}, "mean_interband_ε2_from_800_to_2500_nm": 94}, "ground_state": {"method": "r²SCAN", "program": "dft", "energy_above_hull_meV_per_atom": 121, "magnetic_order": "none"}, "notes_on_the_results": {"notes": ["The free electrons' plasma energy is 4.26 eV (3.9 across c and 5.0 along c). The plasmon is given for light polarised along c, where the crystal conducts best. That polarisation's ε₁ first rises through zero at 7.22 eV, but with an ε₂ of 4.0 that is too damped to count as a plasmon. With such a loss a zero counts only if its width is under a fifth of its energy, and this one's width is 2.65 eV. That polarisation has no plasmon up to 24 eV.", "For light polarised along c, the ε₂ of the transitions between bands is already over 1 at 0.3 eV, the lowest energy that is looked at, so no onset is given.", "At 633 nm, depending on the polarisation, it reflects 69% across c and 72% along c, a contrast of 3 points.", "The absorption of a small sphere of it in water has no strong, clear peak between 0.5 and 5 eV, but rises to 67 μm² per μm³ by 5 eV. The sphere's plasmon needs ε₁ near −3.5 and a small ε₂.", "From 7.23 eV to 7.34 eV, ε₁ is negative for one polarisation and positive for another. But to count as hyperbolic it has to be larger in size than ε₂ in both, and no such range is 0.05 eV wide. Within that stretch it comes nearest at 7.29 eV, where ε is −0.21 + 3.8i across c and 0.19 + 4.0i along c."]}, "run_times": {"this_property": ["r²SCAN single point with independent-particle optics (9 atoms, 648 k-points, 160 bands, k·p interpolation between the k-points): 2.5 min on 4 vCPUs (Intel Xeon)."]}}